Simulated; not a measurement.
{"subject": "Diffusion of one Ru adatom on Ru(0001) with a quarter monolayer of C", "series": ["Adatoms on Ru(0001) with a quarter monolayer of C, in which the adatom changes", "Ru adatoms on Ru(0001), with a quarter monolayer of an adsorbate, in which the adsorbate changes"], "substrate": "The cell has Ru₆₄C₄ and one adatom, in 10.79 × 10.79 Å at 60°, and is 23.2 Å high. It was cut from the hcp crystal (a = 2.697 Å in r²SCAN+rVV10, and r²SCAN+rVV10's c/a of 1.577), with close-packed rows along x, and its lowest 32 atoms are held. The added element's arrangement is a chosen model, p(2×2) and begun in the hcp hollows, and wasn't compared with others, such as mixed, clustered or misfitted ones. The clean slab was relaxed in each semilocal method, also from one random shake, which found nothing lower by over 0.02 eV. No other reconstruction was tried, whatever the real face does.", "method": {"r²SCAN+rVV10": "Plane-wave PAW in the DFT code, with a cutoff of 450 eV (the middle of a smooth one), 3 × 3 k-points centred on Γ, Gaussian smearing of 0.15 eV extrapolated to zero, and a dipole correction. Spin is collinear, with a free moment. Each site and saddle is converged to 0.03 eV/Å on DFT's own forces, and each saddle's DFT curvature along its path is negative or nearly zero, unless a doubt says otherwise. Forces had an SCF tolerance of 1e-6 eV an atom, which is looser than the default. Each energy had the default, and the program's search for lower electronic states.", "PBEsol": "Converged in the same way at its own lattice constant (-0.2%), with a cutoff of 420 eV. Its points began at r²SCAN+rVV10's, and it had no search of its own for other sites or paths.", "RPBE": "Converged in the same way at its own lattice constant (+1.4%), with a cutoff of 420 eV. Its points began at r²SCAN+rVV10's, and it had no search of its own for other sites or paths.", "search": "The learned potential PET-MAD-S v1.6.0 and then PET-OMat-S v1.0.0, corrected to this case's 43 r²SCAN+rVV10 points, proposed the structures. From 10 unlike places it found 7 sites and traced 15 paths between sites. Exchange with the surface's atoms isn't covered. Every energy here is DFT's, but which sites a saddle joins, and the stability of each point in other directions, rest on that corrected potential.", "left_out": "The energies have no zero-point or thermal part, and no spin–orbit coupling. The cell is neutral, and the surface has no defects but those named."}, "known_errors": ["No measurement on a strained, capped, alloyed or partly covered metal was compared. Against 87 measured barriers on flat faces, mostly of metals, r²SCAN+rVV10's median error is 26% (0.08 eV), more often too high than too low, which misses our mark of 20%. Between cases that share an adatom or a substrate and differ by over 0.1 eV, it has the right order in 169 of 186 pairs, with a mean error of 47% of the mean difference. The measurements have errors too, and those of different laboratories sometimes differ severalfold. On the 67 that all three have, the median errors are 25% in r²SCAN+rVV10, 26% in PBEsol and 19% in RPBE.", "Against 26 measured adsorption energies of metal atoms, nearly all on metals, r²SCAN+rVV10's median error is 26% (0.53 eV; always guessing the measured median gives 15%), and it binds too strongly in 21. That misses our mark of 10%.", "A harder search from other starts, begun on another potential, was made for 24 random cases of this sort. It changed none of 31 barriers by over 0.03 eV, and 2 more had a value in only one of the searches. Rearranged structures are only met by chance, and it met one over 0.1 eV below the usual search's lowest in 1 of those cases. In one its lowest site was 1.6 eV (20%) higher.", "In 15 random cases on flat metals, two more layers with a finer k-mesh and more vacuum changed barriers by a mean of 0.01 eV (2% of their mean size) and at most 0.03 eV, and adsorption energies by a mean of 0.04 eV (1% or less of their mean size) and at most 0.14 eV. In 1 case the larger cell gave no barrier. In one more the two cells' lowest sites were unlike structures, 2.8 eV apart.", "In 11 random cases on flat metals, a wider cell changed barriers by a mean of 0.01 eV (3% of their mean size) and at most 0.07 eV, and adsorption energies by a mean of 0.04 eV (1% of their mean size) and at most 0.11 eV. In one more the two cells' lowest sites were unlike structures, 1.1 eV apart."], "meanings": "An adsorption energy is from the clean slab and the free atom, and is negative where the atom binds. A barrier for hopping is the highest saddle on the lowest route that was found from the adatom's lowest site to a copy of it, less that site's energy. A structure counts as rearranged, and not as a site, if an atom of the slab has left its place, or if the adatom lies over 2 Å below where it would touch the slab from above (by covalent radii). The capping C isn't counted in that height, so a site may lie between the caps or under them. At a site the C may have moved to the next hollow, but not off the slab.", "doubts": ["Some of these results are doubtful; see the notes after them."], "energies_eV": {"barrier for hopping, in the easiest direction": {"r²SCAN+rVV10": 1.012, "PBEsol": 1.154, "RPBE": 1.062}, "adsorption energy": {"r²SCAN+rVV10": -5.599, "PBEsol": -6.725, "RPBE": -5.149}, "adsorption energy in the rearranged structure": {"r²SCAN+rVV10": -6.443}}, "agreement_between_methods": ["The barrier for hopping spans 0.142 eV among these 3 methods, or 13% of their mean size.", "The adsorption energy spans 1.576 eV among these 3 methods, or 27% of their mean size.", "They agree on the sign of each energy that more than one of them gives."], "routes_in_r²SCAN+rVV10": {"barrier for hopping, in the easiest direction": "Routes of this height span the whole plane. On the corrected potential one of them has 6 moves, of 0.5, 1.0, 1.6, 1.8, 1.0 and 0.5 Å, and advances by (-5.4, 0.0) Å. At its highest saddle it is mostly the surface's atoms that move."}, "sites_and_saddles_in_r²SCAN+rVV10": {"lowest site": {"nearest_neighbours_A": "2 C at 1.88, 1 Ru at 2.65, 2 Ru at 2.69", "height_over_the_clean_slab's_outermost_atom_A": 1.13, "most_displaced_atom_of_the_slab": "C, by 1.46 Å, with its neighbours 1 Ru at 1.88, 1 Ru at 1.94, 1 Ru at 2.07, 1 Ru at 2.12 Å", "adatom's_Bader_charge_e": 0.48, "adatom's_Hirshfeld_moment_muB": 0.0, "change_in_the_work_function_eV": -0.83, "atoms_around_the_adatom_A": "Ru 0.00 0.00 0.00; C -1.49 0.77 -0.85; C 1.48 0.77 -0.85; Ru 0.00 1.55 -2.15; Ru 1.39 -0.84 -2.15; Ru -1.39 -0.83 -2.15; Ru 0.00 -3.01 -2.16; Ru 2.72 1.58 -2.10; Ru -2.72 1.58 -2.10"}, "saddle of the hop": {"energy_over_the_lowest_site_eV": 1.012, "nearest_neighbours_A": "1 C at 1.95, 1 Ru at 2.46, 1 Ru at 2.48, 1 Ru at 2.92", "height_over_the_clean_slab's_outermost_atom_A": 0.93, "most_displaced_atom_of_the_slab": "C, by 0.83 Å", "adatom's_Bader_charge_e": 0.38, "adatom's_Hirshfeld_moment_muB": 1.55, "cell's_moment_muB": 1.97, "change_in_the_work_function_eV": -0.65, "adatom's_rough_share_of_the_motion_along_the_path": 0.05, "atoms_around_the_adatom_A": "Ru 0.00 0.00 0.00; C 1.24 -1.31 -0.74; Ru -1.42 0.16 -2.00; Ru 1.35 0.21 -2.07; Ru -0.13 -2.18 -1.93; C -1.41 2.49 -0.70; Ru 0.03 2.44 -1.86; Ru 2.66 -2.20 -1.89; Ru -2.72 -2.21 -1.95; Ru 2.60 2.47 -1.96"}, "other site 1": {"energy_over_the_lowest_site_eV": 0.398, "place": "an fcc hollow (above no atom of the second layer)", "nearest_neighbours_A": "1 C at 1.89, 1 Ru at 2.48, 2 Ru at 2.66", "height_over_the_clean_slab's_outermost_atom_A": 1.0, "most_displaced_atom_of_the_slab": "C, by 0.19 Å", "adatom's_Bader_charge_e": 0.32, "adatom's_Hirshfeld_moment_muB": 1.49, "cell's_moment_muB": 1.29, "change_in_the_work_function_eV": -0.74, "atoms_around_the_adatom_A": "Ru 0.00 0.00 0.00; C 1.48 -0.85 -0.81; Ru -1.16 0.68 -2.08; Ru 0.10 -1.69 -2.05; Ru 1.52 0.77 -2.04; Ru -2.48 -1.67 -2.00; Ru 0.21 2.99 -2.00; Ru 2.87 -1.65 -1.99; C -3.92 -0.88 -0.99; C -1.20 3.84 -0.99"}, "other site 2": {"energy_over_the_lowest_site_eV": 0.425, "nearest_neighbours_A": "3 C at 1.93, 1 Ru at 2.50", "height_over_the_clean_slab's_outermost_atom_A": 1.29, "most_displaced_atom_of_the_slab": "C, by 1.50 Å, with its neighbours 1 Ru at 1.93, 2 Ru at 1.97, 1 Ru at 2.22 Å", "adatom's_Bader_charge_e": 0.69, "adatom's_Hirshfeld_moment_muB": 0.0, "change_in_the_work_function_eV": -0.93, "atoms_around_the_adatom_A": "Ru 0.00 0.00 0.00; C 1.42 -0.82 -1.00; C -1.42 -0.82 -1.00; C 0.00 1.64 -1.00; Ru 0.00 0.00 -2.50; Ru 1.38 -2.36 -2.24; Ru 2.73 -0.01 -2.24; Ru -1.38 -2.36 -2.24; Ru 1.35 2.38 -2.24; Ru -2.73 -0.01 -2.24; Ru -1.35 2.38 -2.24"}, "other site 3": {"energy_over_the_lowest_site_eV": 0.451, "nearest_neighbours_A": "1 C at 1.87, 1 Ru at 2.48, 1 Ru at 2.60, 1 Ru at 2.61", "height_over_the_clean_slab's_outermost_atom_A": 0.94, "most_displaced_atom_of_the_slab": "C, by 1.61 Å, with its neighbours 1 Ru at 1.87, 1 Ru at 1.94, 2 Ru at 2.10 Å", "adatom's_Bader_charge_e": 0.25, "adatom's_Hirshfeld_moment_muB": 1.24, "cell's_moment_muB": 3.68, "change_in_the_work_function_eV": -0.68, "atoms_around_the_adatom_A": "Ru 0.00 0.00 0.00; C 0.00 -1.73 -0.70; Ru 0.00 1.46 -2.00; Ru -1.45 -0.90 -1.97; Ru 1.45 -0.90 -1.97; Ru -2.65 1.40 -2.05; Ru 2.66 1.40 -2.05; Ru 0.00 -3.21 -1.95; Ru 0.00 -0.13 -4.11"}, "rearranged structure": {"energy_over_the_lowest_site_eV": -0.844, "nearest_neighbours_A": "3 C at 1.93, 2 Ru at 2.70, 1 Ru at 2.71", "height_over_the_clean_slab's_outermost_atom_A": 1.13, "most_displaced_atom_of_the_slab": "C, by 2.60 Å, with its neighbours 2 Ru at 1.93, 1 Ru at 2.05, 1 Ru at 2.06 Å", "adatom's_Bader_charge_e": 0.69, "adatom's_Hirshfeld_moment_muB": 0.0, "change_in_the_work_function_eV": -0.81, "atoms_around_the_adatom_A": "Ru 0.00 0.00 0.00; C -1.46 -0.85 -0.93; C 0.01 1.68 -0.93; C 1.47 -0.83 -0.93; Ru -1.42 0.82 -2.14; Ru 0.00 -1.64 -2.14; Ru 1.44 0.83 -2.13; Ru -2.78 -1.60 -2.11; Ru 0.00 3.21 -2.11; Ru 2.78 -1.61 -2.11"}}, "clean_surface": {"work_function_eV": {"r²SCAN+rVV10": 5.55, "PBEsol": 5.54, "RPBE": 5.29}, "top_layer's_d_band_centre_from_the_Fermi_level_eV": {"r²SCAN+rVV10": {"Ru": -1.65}}}, "free_atom": {"moment_muB": {"r²SCAN+rVV10": 4.0, "PBEsol": 4.0, "RPBE": 4.0}}, "notes_on_the_results": {"doubts": ["r²SCAN+rVV10 converged on a lower saddle than the one given, which the search's last paths don't include, so it may have missed a lower route.", "The search met a structure in which the atom has gone beneath the surface, or displaced or reacted with its atoms, and which is 0.84 eV lower in r²SCAN+rVV10. So any barriers are those of a metastable adatom, and the barrier to that structure, which wasn't calculated, may be lower.", "In r²SCAN+rVV10 a path between sites that is lower than the hop leads down into a rearranged structure, on the corrected potential. It wasn't counted as a hop, so the atom may well sink or react before it hops, and no rates are given."]}, "run_times": ["r²SCAN+rVV10 relaxation of a bulk metal in the DFT code (2 atoms): 12 s on 8 vCPUs (AMD EPYC).", "r²SCAN+rVV10 relaxation of a clean slab (68 atoms): 675 s on 16 vCPUs (AMD EPYC).", "search for sites and paths on the learned potential PET-MAD-S v1.6.0 (69 atoms): 102 s on 8 vCPUs (AMD EPYC).", "r²SCAN+rVV10 single points that steer the search in the DFT code, 6 runs (69 atoms): 65 to 298 s each on 16 vCPUs (AMD EPYC).", "search for sites and paths on the learned potential PET-OMat-S v1.0.0, corrected to the DFT points so far, 4 runs (69 atoms): 169 to 672 s each on 8 vCPUs (AMD EPYC, Intel Xeon).", "r²SCAN+rVV10 points that settle a minimum, and its search for lower states, in the DFT code, 5 runs (69 atoms): 700 to 1,059 s each on 16 vCPUs (AMD EPYC).", "r²SCAN+rVV10 points that settle a saddle, and its search for lower states, in the DFT code, 4 runs (69 atoms): 1,050 to 1,680 s each on 16 vCPUs (AMD EPYC).", "r²SCAN+rVV10 single point of a clean slab, with the search for lower states, in the DFT code (68 atoms): 633 s on 16 vCPUs (AMD EPYC).", "r²SCAN+rVV10 states of a free atom in the DFT code (1 atoms): 40 s on 8 vCPUs (AMD EPYC).", "PBEsol relaxation of a bulk metal in the DFT code (2 atoms): 8 s on 8 vCPUs (AMD EPYC).", "PBEsol relaxation of a clean slab, 2 runs (68 atoms): 26 to 266 s each on 16 vCPUs (AMD EPYC).", "PBEsol single point of a clean slab, with the search for lower states, in the DFT code (68 atoms): 239 s on 16 vCPUs (AMD EPYC).", "PBEsol states of a free atom in the DFT code (1 atoms): 14 s on 8 vCPUs (AMD EPYC).", "PBEsol points that settle a saddle, and its search for lower states, in the DFT code, 2 runs (69 atoms): 513 to 573 s each on 16 vCPUs (AMD EPYC).", "PBEsol points that settle a minimum, and its search for lower states, in the DFT code (69 atoms): 418 s on 16 vCPUs (AMD EPYC).", "RPBE relaxation of a bulk metal in the DFT code (2 atoms): 8 s on 8 vCPUs (AMD EPYC).", "RPBE relaxation of a clean slab, 2 runs (68 atoms): 34 to 379 s each on 16 vCPUs (AMD EPYC).", "RPBE single point of a clean slab, with the search for lower states, in the DFT code (68 atoms): 320 s on 16 vCPUs (AMD EPYC).", "RPBE states of a free atom in the DFT code (1 atoms): 16 s on 8 vCPUs (AMD EPYC).", "RPBE points that settle a saddle, and its search for lower states, in the DFT code, 2 runs (69 atoms): 634 to 825 s each on 16 vCPUs (AMD EPYC).", "RPBE points that settle a minimum, and its search for lower states, in the DFT code (69 atoms): 461 s on 16 vCPUs (AMD EPYC)."]}